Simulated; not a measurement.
{"formula": "FePtO2", "space_group": "R-3m", "property": "plasma frequency and Fermi velocity", "method": {"name": "r²SCAN+U (U = 2.5 eV on Fe)", "program": "The DFT code and BoltzTraP2 26.3.1", "known_error": "In our tests on 28 metals, its plasma frequencies missed the measured ones by 13% in the median and were mostly too high, most of all in the magnets Fe and FeSn, at 1.7 and 2.6 times the measured."}, "notes": ["BoltzTraP2 interpolated the bands from 14517 irreducible k-points. The sums over the Fermi surface are at 300 K, without spin–orbit coupling. The plasma frequency is Drude's, unscreened. All electrons are taken to have one mean free path λ, which isn't calculated. Correlations that make electrons heavier are left out.", "These figures depend on the U, and this method can leave a real Mott insulator metallic.", "These are the figures of the magnetic order that is given, and can change much with that order.", "The remaining notes are on the crystal's structure and ground state.", "r²SCAN+U can choose the wrong magnetic order, or give one to a crystal that really has none."], "caution": "The crystal's structure or ground state is in some doubt; see the notes after the results.", "structure": {"cell": {"a": 2.959, "c": 18.379}, "sites": [["Fe", "3a", 0, 0, 0], ["Pt", "3b", 0, 0, 0.5], ["O", "6c", 0, 0, 0.3907]], "relaxed_in": "r²SCAN+U (U = 2.5 eV on Fe)", "starting_structure": "a calculated one from the Open Quantum Materials Database"}, "values": {"plasma_frequency_eV": 4.21, "rms_fermi_velocity_1e5_m_per_s": 8.87, "resistivity_times_mean_free_path_1e-16_ohm_m2": 25.1, "lowest_plasma_frequency_eV": 0.54, "highest_plasma_frequency_eV": 5.14, "resistivity_times_mean_free_path_along_best_axis_1e-16_ohm_m2": 16.9, "resistivity_times_mean_free_path_along_worst_axis_1e-16_ohm_m2": null}, "ground_state": {"method": "r²SCAN+U", "program": "dft", "energy_above_hull_meV_per_atom": 72, "magnetic_order": "antiferromagnetic"}, "notes_on_the_results": {"notes": ["The plasma frequency is 5.14 eV in the ab plane and 0.54 along c, with a root mean square of 4.21. On their own k-mesh, these sums have 0.10 states per eV and atom at the Fermi level.", "The resistivity times λ is 16.9 × 10⁻¹⁶ Ω m² in the ab plane and 1500 along c, with a harmonic mean of 25.1. A product of over 999 isn't given as a value, since it is only rough, and the k-mesh's noise can make it far too low.", "The remaining notes are on the crystal's structure and ground state.", "In its magnetic order, a distortion strains the crystal by up to 0.3% and shifts atoms by up to 0.01 Å, which is averaged out in the structure that is given.", "The crystal comes out as a metal with its U, which suits insulators: a U favours moments, and an order of charges or orbitals that would open a gap can be missed."]}, "run_times": {"this_property": ["r²SCAN+U single point with band energies, 45 runs (16 atoms, 1,568 k-points, spin-polarised): from 82 s (bands at 320 k-points) to 2.3 min (bands at 645 k-points) on 16 vCPUs (AMD EPYC), summing to 84 min.", "BoltzTraP2, band interpolation and Boltzmann transport, 4 runs (16 atoms, 8 bands): from 5 s (121 irreducible k-points) to 33 s (2,448 irreducible k-points) on 4 vCPUs (AMD EPYC), summing to 57 s.", "BoltzTraP2, band interpolation and Boltzmann transport, 2 runs (16 atoms, 8 bands): 96 s (6,448 irreducible k-points) and 11 min (14,517 irreducible k-points) on 32 vCPUs (Intel Xeon).", "Together these used 29 vCPU-hours."]}}